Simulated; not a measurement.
{"formula": "Co3NbO8", "space_group": "P1", "property": "relaxed structure and formation energy", "method": {"name": "r²SCAN+U (U = 2.3 eV on Co)", "program": "dft", "known_error": "On oxides and halides with a U in our tests, it missed measured formation enthalpies by 0.03 eV per atom and volumes by 1% on average. Its competing phases and elements may have used any of our builds. Put on one zero, their energies agreed within 0.13 meV per atom in nine of ten, but about one magnetic run in fifty ended in another state."}, "notes": ["A learned potential took the relaxation's first steps, and DFT finished it. No distortion of lower symmetry was looked for, except any that an order of spins or orbitals brings, so the crystal may be unstable against one.", "The hull is built from a list of measured and predicted phases of these elements, in the same method. Most of those were relaxed by a learned potential and then loosely by DFT, which in a few left the potential's cell as it was.", "The energies of the metals with a U, and of O₂, F₂ and Cl₂, each have a shift that is fitted to measured formation enthalpies.", "A label such as Co1 counts that element's sites, in the structure's order.", "The formation energy is relative to Co's fitted energy, bcc Nb and O₂'s fitted energy.", "In our tests on oxides, the gap in r²SCAN with a U missed measured ones by 0.5 eV on average, and was about as often too wide as too narrow.", "r²SCAN+U can choose the wrong magnetic order, or give one to a crystal that really has none."], "caution": "Some of these results are doubtful; see the notes after them.", "values": {"formation_energy_eV_per_atom": -1.473, "energy_above_hull_meV_per_atom": 164, "band_gap_eV": 1.31, "gap_is_direct": false, "least_direct_gap_eV": 1.35, "density_g_per_cm3": 5.29, "volume_Å3_per_atom": 10.4, "magnetic_order": "ferrimagnetic", "kind_of_order_is_decided_in_this_method": true, "net_moment_μB_per_formula_unit": 0.0, "dimensions_of_bonding": 3, "is_polar": true, "nearest_neighbours_Å": {"Co–O": 1.83, "Nb–O": 1.87}, "neighbours": {"Co1, Co2, Co3, Co5 and Co6": "6 O at 1.83 to 1.94 Å [CoO₆ octahedron, angles 82 to 99°]", "Co4": "6 O at 1.83 to 1.91 Å [CoO₆ octahedron, angles 83 to 98°]", "Nb1 and Nb2": "6 O at 1.87 to 2.17 Å [NbO₆ octahedron, uneven bonds, angles 72 to 99°]", "O1, O4, O5, O7, O9, O10, O11, O14, O15 and O16": "1 Nb at 1.87 to 2.09 Å and 2 Co at 1.83 to 1.94 Å", "O2, O8, O12 and O13": "3 Co at 1.84 to 1.89 Å", "O3 and O6": "2 Co at 1.84 to 1.87 Å (97° apart) and 1 Nb at 2.16 to 2.17 Å"}, "shortest_distances_of_other_pairs_Å": {"Co–Co": 2.78, "Co–Nb": 3.0}, "lowest_mixture_of_other_formulas": [{"formula": "Co3O4", "space_group": "Fd-3m", "share_of_atoms": 0.583, "formation_energy_eV_per_atom": -1.309, "structure_is_from": "the Materials Project"}, {"formula": "Nb2O5", "space_group": "C2/c", "share_of_atoms": 0.292, "formation_energy_eV_per_atom": -2.995, "structure_is_from": "the Materials Project"}, {"formula": "O2", "share_of_atoms": 0.125}], "energy_above_that_mixture_meV_per_atom": 164}, "structure": {"cell": {"a": 5.637, "b": 5.635, "c": 9.093, "alpha": 90.38, "beta": 89.98, "gamma": 120.25}, "sites": [["Co", "1a", 0, 0, 0], ["Co", "1a", -0.0007, 0.5043, 0.9988], ["Co", "1a", 0.1626, 0.3364, 0.4979], ["Co", "1a", 0.4941, 0.0007, 0.9998], ["Co", "1a", 0.6573, 0.8304, 0.5005], ["Co", "1a", 0.6573, 0.3355, 0.5002], ["Nb", "1a", 0.1593, 0.8422, 0.7169], ["Nb", "1a", 0.4997, 0.5103, 0.2168], ["O", "1a", 0.1619, 0.3338, 0.1143], ["O", "1a", 0.1612, 0.8297, 0.1038], ["O", "1a", 0.3173, 0.6877, 0.8854], ["O", "1a", 0.3197, 0.1327, 0.8848], ["O", "1a", 0.3401, 0.6439, 0.3811], ["O", "1a", 0.3456, 0.1996, 0.3853], ["O", "1a", 0.5005, 1.0084, 0.6128], ["O", "1a", 0.4859, 0.4981, 0.6038], ["O", "1a", 0.6652, 0.845, 0.1133], ["O", "1a", 0.6635, 0.327, 0.1129], ["O", "1a", 0.7916, 0.6429, 0.3854], ["O", "1a", 0.8314, 0.1685, 0.4009], ["O", "1a", 0.8346, 0.1729, 0.9006], ["O", "1a", 0.8659, 0.6791, 0.8817], ["O", "1a", 0.9887, 0.4963, 0.6118], ["O", "1a", 0.9916, 1.0068, 0.6158]], "relaxed_in": "r²SCAN+U (U = 2.3 eV on Co)", "before_relaxation": {"source": "a calculated one from the Materials Project", "space_group": "P1", "cell": {"a": 5.728, "b": 5.764, "c": 9.276, "alpha": 91.83, "beta": 90.39, "gamma": 119.6}, "sites": [["Co", "1a", 0, 0, 0], ["Co", "1a", 0.0003, 0.5072, 0.9991], ["Co", "1a", 0.1612, 0.3244, 0.4967], ["Co", "1a", 0.4951, 0.0006, 0.9987], ["Co", "1a", 0.6537, 0.822, 0.4983], ["Co", "1a", 0.6591, 0.3295, 0.4968], ["Nb", "1a", 0.1607, 0.8385, 0.7186], ["Nb", "1a", 0.5116, 0.5258, 0.2094], ["O", "1a", 0.1593, 0.34, 0.1125], ["O", "1a", 0.1744, 0.8446, 0.1012], ["O", "1a", 0.3071, 0.6768, 0.8882], ["O", "1a", 0.3114, 0.1255, 0.8852], ["O", "1a", 0.3564, 0.6526, 0.378], ["O", "1a", 0.3615, 0.2041, 0.3787], ["O", "1a", 0.4863, 0.9776, 0.6188], ["O", "1a", 0.5205, 0.5184, 0.6016], ["O", "1a", 0.6706, 0.8479, 0.1089], ["O", "1a", 0.6745, 0.3386, 0.1096], ["O", "1a", 0.7948, 0.6624, 0.374], ["O", "1a", 0.8024, 0.1378, 0.4048], ["O", "1a", 0.8222, 0.1596, 0.9028], ["O", "1a", 0.8662, 0.677, 0.8869], ["O", "1a", 0.9837, 0.4862, 0.6117], ["O", "1a", 0.9857, 0.9895, 0.6148]]}}, "notes_on_the_results": {"notes": ["The crystal's structure is within 0.1 Å of space group Cc.", "Through its 6 O, each Co shares edges with 4 Co and 1 Nb, and corners with 2 Nb. Through its 6 O, each Nb shares edges with 3 Co, and corners with 6 Co.", "Without a learned potential's first steps, DFT ends in a similar structure, which isn't clearly lower.", "No other structure of this formula was found to lie lower.", "Its opposed Co moments are equal, as in an antiferromagnet, and it counts as ferrimagnetic only because no symmetry relates their sites.", "Occupations of the d shells' natural orbitals, out of 1 for each spin, with U = 2.3 eV on Co: Co2, majority 1.00, 0.99 × 2, 0.57, 0.55 and minority 0.99, 0.98, 0.45, 0.36, 0.19; Co4, majority 1.00, 0.99 × 2, 0.56, 0.54 and minority 0.99, 0.98, 0.48, 0.36, 0.18; Co6, majority 1.00, 0.99 × 2, 0.56, 0.54 and minority 0.99, 0.98, 0.48, 0.36, 0.18; Co1, 0.99 × 2, 0.97, 0.35, 0.33 in both spins. Other sites are left out.", "The electrons with a U may settle in several states, and this is the lowest that a search found in this cell.", "The band gap runs from the top of the valence bands at a point near k = (−0.61, 0.36, 0.13) in the spin of the negative moments to the bottom of the conduction bands at the zone-boundary point k = (0, 0.5, −0.5) in the other. The least direct gap within one spin lies at the zone-boundary point k = (0, 0.5, −0.5). Here k is in the reciprocal axes of the conventional cell."]}, "run_times": {"relaxation_and_ground_state": ["The learned potential PET-OMat, first guess at the structure, which DFT may not use (24 atoms): 11 s on 4 vCPUs (AMD EPYC).", "r²SCAN+U single point, 98 runs (spin-polarised): from 13 s (24 atoms, 48 k-points, light settings) to 8.3 min (24 atoms, 168 k-points) on 16 vCPUs, summing to 2.7 h.", "r²SCAN+U single point, 6 runs (24 atoms, light settings): from 25 s to 2.5 min (both of those: 24 k-points, spin-polarised) on 4 vCPUs (Intel Xeon), summing to 6.7 min.", "r²SCAN+U search for the lowest filling of the orbitals, 6 runs (24 atoms, 12 k-points, spin-polarised, light settings): 7.1 to 80 min each on 4 vCPUs (Intel Xeon), summing to 3.4 h.", "r²SCAN+U single point, 7 runs (24 atoms, spin-polarised): from 83 s (32 k-points) to 14 min (48 k-points) on 16 vCPUs (Intel Xeon), summing to 45 min.", "r²SCAN+U relaxation, 24 runs: from 49 s (24 atoms, 48 k-points, 8 steps) to 19 min (24 atoms, 168 k-points, spin-polarised, 25 steps) on 16 vCPUs, summing to 1.9 h.", "r²SCAN+U search for the lowest filling of the orbitals, with its SCF unconverged (24 atoms, 12 k-points, spin-polarised, light settings): 70 min on 4 vCPUs (Intel Xeon).", "r²SCAN+U relaxation, with its SCF unconverged (24 atoms, 168 k-points, spin-polarised): 15 min on 16 vCPUs (Intel Xeon).", "r²SCAN+U relaxation (24 atoms, 168 k-points, spin-polarised, 21 steps): 2.4 h on 32 vCPUs (Intel Xeon).", "r²SCAN+U single point with band energies, 2 runs (24 atoms, 168 k-points, spin-polarised): 2.7 min (bands at 30 k-points) and 3.2 min (bands at 135 k-points) on 16 vCPUs (Intel Xeon).", "Together these used 189 vCPU-hours."]}}